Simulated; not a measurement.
{"formula": "NdAu3Al7", "space_group": "R-3c", "property": "surface energy and work function", "of": {"face": "(0 1 -1 2)", "terminations": ["half a plane of Al, with Au at 0.51 Å beneath it as cut", "half a plane of Al, with Al at 1.25 Å and AuAl at 1.38 Å beneath it as cut"]}, "method": {"name": "r²SCAN on a slab", "program": "our DFT code", "known_error": "In our r²SCAN tests, work functions were 0.2 eV too low on average and up to 0.7 (37 faces of 16 crystals), and five elements' mean surface energies within 21% of measurement; compounds' are untested."}, "notes": ["The surface stress is rough: in our test on one face of a metal, it went from 0.8 to 1.9 N/m with the mesh and the thickness.", "The cut leaves half of one plane on each side, and a face that ends in a whole plane can have very different values.", "The cut breaks 13.1 Al–Al (2.80 to 2.90 Å), 13.1 Au–Al (2.58 to 2.67 Å), 8.8 Nd–Al (3.31 to 3.39 Å) and 2.9 Nd–Au (3.26 Å) bonds per nm², for the two new faces together.", "The slab's two sides differ, so its energy and stress are their means, and any pair of numbers is in the order of the terminations.", "The slab is bare and stoichiometric. A learned potential (PET-OMat) chose its cut and starting positions, from which r²SCAN relaxed it, with its middle held. A reconstruction may have been missed, and no other thickness was tried.", "The values leave out spin–orbit coupling.", "The remaining notes are on the crystal's structure and ground state.", "Nd is calculated as trivalent, with its 4f electrons held in the core, so their moment and levels are left out. Its PAW file is pslibrary's, regenerated with an added f projector that was set by agreement with VASP.", "The ground state's values with spin–orbit coupling are our DFT code's without it, plus the changes that VASP finds in r²SCAN, since our DFT code can't add it with our PAW files that hold 4f electrons in the core."], "caution": "Some of these results are doubtful; see the notes after them.", "values": {"mean_surface_energy_J_per_m2": 1.42, "work_function_eV": [4.2, 4.35], "mean_tensile_surface_stress_averaged_over_directions_N_per_m": 0.9, "outer_atoms_move_out_from_slab_middle_A": [{"Al": {"least": -0.01, "greatest": 0.49}}, {"Al": {"least": -0.4, "greatest": -0.26}}]}, "structure": {"cell": {"a": 8.111, "c": 21.089}, "sites": [["Nd", "6b", 0, 0, 0], ["Au", "18e", 0.3225, 0, 0.25], ["Al", "6a", 0, 0, 0.25], ["Al", "36f", 0.0099, 0.2041, 0.1371]], "relaxed_in": "r²SCAN", "starting_structure": "a measured one from the Crystallography Open Database", "slab": {"atoms": 88, "thickness_A": 11.7, "surface_cell": {"a": 8.11, "b": 16.89, "gamma": 90.0}}}, "ground_state": {"method": "r²SCAN", "program": "our DFT code", "energy_above_hull_meV_per_atom": 14, "magnetic_order_without_4f_moments": "none"}, "notes_on_the_results": {"notes": ["Relaxing forms new Al–Al bonds of 2.57 Å in place of severed ones.", "It moves Al atoms by up to 2.5 Å, so the values are of a face that has rearranged, and may no longer end as it was cut.", "Another cut of this face gives 1.35 J/m², as the mean of its two sides."]}, "run_times": {"this_property": ["The learned potential PET-OMat, first guess at the structure, which DFT may not use (22 atoms): 8 s on 4 vCPUs (AMD EPYC).", "The learned potential PET-OMat, screening and relaxations of candidate slabs, 4 runs (at most 112 atoms): from 1.7 min (1 face) to 6.4 min (14 faces) on 16 vCPUs (AMD EPYC), summing to 13 min.", "Our DFT code, r²SCAN relaxation in a fixed cell, 8 runs (cell with vacuum): from 37 s (44 atoms, 25 k-points, 6 steps) to 6.2 min (88 atoms, 15 k-points, 10 steps) on 16 vCPUs (AMD EPYC), summing to 22 min.", "Our DFT code, r²SCAN single point, 14 runs: from 34 s (22 atoms, 490 k-points) to 4.5 min (88 atoms, 28 k-points, cell with vacuum) on 16 vCPUs (AMD EPYC), summing to 28 min.", "Together these used 17 vCPU-hours.", "These runs were for 8 cuts of its faces together."]}}